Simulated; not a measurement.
{"formula": "CaCo2O4", "space_group": "Pnma", "property": "spin–orbit splittings at the band edges", "method": {"name": "r²SCAN with spin–orbit coupling", "program": "dft", "known_error": "In our tests on 11 semiconductors with no atom heavier than tellurium, r²SCAN's split-off energies were typically 5% under the measured ones (in Carrier and Wei, arXiv:cond-mat/0403409), while its gaps are usually too narrow, and its spin splittings have had only one test against measurement (Sakano et al., arXiv:1205.3005)."}, "notes": ["The bands, and so the gap, were made self-consistent with spin–orbit coupling, with no atom moved.", "The crystal has an inversion, which with time reversal keeps every level twofold, so no band's spins are split.", "Coordinates of k are in the reciprocal axes of the conventional cell.", "The remaining notes are on the crystal's structure and ground state.", "A real form can lie above another if it is made at high pressure or temperature. DFT can also misrank two forms, as r²SCAN puts rutile above anatase, and hcp Co above bcc.", "In a compound of low-spin Fe, Co or Ni without moments, the gap in r²SCAN+U can be too wide as well as too narrow."], "structure": {"cell": {"a": 8.787, "b": 2.898, "c": 10.268}, "sites": [["Ca", "4c", 0.2386, 0.25, 0.1638], ["Co", "4c", 0.0559, 0.25, 0.3884], ["Co", "4c", 0.0839, 0.25, 0.9024], ["O", "4c", 0.0809, 0.25, 0.5719], ["O", "4c", 0.3023, 0.25, 0.8454], ["O", "4c", 0.3861, 0.25, 0.5238], ["O", "4c", 0.4688, 0.25, 0.2878]], "relaxed_in": "r²SCAN+U (U = 2.3 eV on Co)", "starting_structure": "a calculated one from the Materials Project"}, "values": {"r²SCAN_gap_without_the_coupling_eV": 1.29, "r²SCAN_gap_with_the_coupling_eV": 1.29, "valence_top_at": "zone-boundary point k = (0.5, 0, 0)", "conduction_bottom_at": "Γ", "valence_spin_splitting_meV": 0, "valence_spin_splitting_coefficient_α_eV_Å": 0, "conduction_spin_splitting_meV": 0, "conduction_spin_splitting_coefficient_α_eV_Å": 0}, "ground_state": {"method": "r²SCAN+U", "program": "dft", "energy_above_hull_meV_per_atom": 39, "magnetic_order": "none"}, "notes_on_the_results": {"notes": ["Without the coupling, neither edge is a threefold level that lies clear of the other bands, so no split-off energy is given.", "The remaining notes are on the crystal's structure and ground state.", "The crystal lies 39 meV per atom above another structure of this formula, one from the Materials Project in space group Pmmn."]}, "run_times": {"this_property": ["r²SCAN single point (28 atoms, 40 k-points): 16 s on 4 vCPUs (AMD EPYC).", "r²SCAN single point (28 atoms, 162 k-points): 13 s on 16 vCPUs (AMD EPYC).", "r²SCAN single point with band energies (28 atoms, 40 k-points, bands at 79 k-points): 14 s on 16 vCPUs (Intel Xeon).", "r²SCAN single point with band energies (28 atoms, 40 k-points, bands at 15 k-points): 18 s on 4 vCPUs (AMD EPYC).", "r²SCAN+SOC single point with band energies (28 atoms, 40 k-points, with a search for the band edges over many further k-points): 28 s on 16 vCPUs (AMD EPYC).", "Together these used 17 vCPU-minutes."]}}